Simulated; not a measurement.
{"what": "the Si 2p and O 1s XPS lines at a defect", "defect": "a vacancy of O", "place": "0.2 Å into the Si from interface 2, Si(001) under SiO₂", "stack": "SiO₂ on Si(001)", "series": ["XPS lines: the O vacancy in a stack of SiO₂ on Si(001), by its depth at interface 2, Si(001) under SiO₂"], "model": "The clean cell has 258 atoms and is 12.2 × 12.2 Å in the plane. It repeats 18 Å of Si and 12 Å of amorphous SiO₂, with no vacuum. In the plane the Si has r²SCAN's lattice constant (a = 5.444 Å). The film is one small, fully bonded network of about 2.3 g/cm³, which stands in for the glass. The channel's atoms with one, two and three bonds to O number 2, 6 and 2 at interface 1, and 4, 5 and 2 at interface 2. The cell is one of 48 networks that were annealed by switching bonds under a model of springs, with six H atoms on chosen sorts of site. The learned potential PET-MAD relaxed the lowest, and r²SCAN chose among eight for a low energy, a clean gap, a small field in the channel and a usual density. The cell was aged until 47 anneals and pushes with PET-MAD proposed nothing that r²SCAN put 0.01 eV lower. r²SCAN then relaxed its atoms and its period. A real interface has many local structures, and this is only one.", "method": "XPS binding energies by ΔSCF in VASP 6.6.1, with plane waves to 420 eV and PAW potentials, in the screened hybrid HSE06, the meta-GGA r²SCAN and the GGA PBEsol, each self-consistent. A binding energy is the total energy with one core electron taken from one atom, less the ground state's, with the atoms held. The valence electrons relax about the hole. The hole is spherical and has no spin, and the other core electrons are frozen, so there are no multiplets, spin–orbit splittings, satellites or widths. The structures were relaxed beforehand in our DFT code's HSE06. The runs have the one k-point (¼, ¼, ¼). The electron leaves the cell, and the hole's periodic images are removed by this study's own solution of Komsa and Pasquarello's model, with the layers' calculated optical permittivities. That leaves a lone hole at its nearest interface, with the thick layer on each side going on for ever, and with any layer of under 8.5 Å between them as it is. No layer has free carriers. The defect has the lowest form that a search found near its site, from starts that were built by rule or proposed by learned potentials. It's named as it was built, and its bonds show what it became. Only a few of the added and near atoms have a hole. Most near ones were picked for a bond to an added atom or for the largest change of their potential in our DFT code, so they aren't typical. Each charge has the spin that a search for lower electronic states found in our DFT code, and keeps it with the hole. Of the charges that stayed at the defect, those given are up to three that HSE06 has lowest as the Fermi level crosses the gap of Si, with the one at its top, and the neutral one of a bare O vacancy. None under −4 was tried, and those over +4 only for some impurities and added protons. The defect's own images are removed by that model too, with static permittivities, and its cell is lined up with the clean stack at the far atoms. The PAW files are H, O and Si_GW. VASP's warning from BRMIX comes once, as a charged cell's run starts from neutral atoms' densities, and is harmless there. Where mixing didn't settle, a run went on by direct minimisation, and any error from FEXCP is that first try's.", "known_errors": "Against measurements, this study's HSE06 values (r²SCAN's at metals) were off on average by 0.32 eV (28.4%) in 55 shifts of atoms at interfaces or defects (with the right sign in 50 of the 51 of 0.3 eV or more), 0.33 eV (12.1%) in 16 shifts between layers (with the right sign in 16 of the 16 of 0.3 eV or more) and 0.42 eV (42% of a typical shift of 1 eV) in 38 lines counted from another element's or from a metal's Fermi level. Our marks are 25% with nine right signs in ten for each of the first two groups, and 0.5 eV for the third. By those, the first misses. Without GeO₂'s values, whose miss led us to change Ge's PAW file, the first group was 0.29 eV (26.6%) off, and the first misses. 49 more measured values have no calculated one. A measured peak's assignment to a bonding is itself often inferred, and some were measured on another shell, as Ga's and Ge's 3d. Of the shifts in the first two groups, Si's 36 were 0.20 eV (10.8%) off; O's 12 were 0.50 eV (32.1%) off. As a test of the frozen core, HSE06's shifts between gas molecules were set against all-electron ΔSCF in PySCF: Si 2p was, on average over 5 shifts, 0.26 eV (12%) too large; O 1s was, on average over 15 shifts, 0.02 eV (1%) off. In r²SCAN, a cell of twice the area moved six shifts in three clean stacks by up to 0.04 eV (4% of a shift of 1 eV), and a 4 × 4 mesh of k-points by up to 0.01. A shift between two layers includes this model's interface dipole. Its error can only be judged from the band offsets, which have the functional's own error too. In our DFT code's HSE06 its barrier for holes from Si into amorphous SiO₂, as a mean over its interfaces, is 0.74 eV (17%) under the median of 4 laboratories' measurements. Over this study's defects the size checks average 0.02, 0.03 and 0.07 eV at charges 0, ±1 and ±2 (about 9, 3 and 6% of the initial-state changes), though far-reaching forms have none. At ±3 and ±4, where few have one, the correction for the defect's images averages 0.4 eV (25%). No higher charge has one, so those are the least sure. ", "conventions": "A shift is positive where the binding energy is higher, and counts from a layer's mean line in the clean stack: Si 2p from that of the Si and O 1s from that of the amorphous SiO₂. A mean line is that of the layer's regular inner atoms, with their mean initial state and the mean screening of up to three of them. A shift's initial-state part is that of the core's Kohn–Sham level in the ground state, and its final-state part is the rest, which comes from how the hole is screened. Each binding energy is calculated as a difference from the same line in a gas, and put on an absolute scale by the measured Si 2p at 107.3 eV in SiH₄ (as given in Ozaki, arXiv:1607.05544, 2016) and O 1s at 539.9 eV in H₂O (as given in Huang, J. Chem. Theory Comput., 20, 7990, 2024). A shift uses no measured value. The valence edge of Si is its bulk's, at the layer's middle in the clean stack, in each functional's own bands, and a crystal's includes spin–orbit coupling. Its distance from this cell's last filled level is our DFT code's, with r²SCAN's for PBEsol. A measurement from the Fermi level is higher by that level's height over the edge. An IAO charge is an atom's charge in our DFT code's intrinsic atomic orbitals, in HSE06, without the hole. Atoms keep their numbers in the clean stack. A depth counts from the plane that divides two layers, which an interface's own atoms can lie on either side of. Both interfaces are Si(001) under SiO₂. Added atoms follow the last. A change is an atom's binding energy with the defect, less its own in the clean stack. Places in Å count from the defect's centre, with z across the layers. A size check is what a cell of twice the area, relaxed again, would add to a line's initial-state part, going by the potential at that atom in our DFT code's HSE06. The values don't include it.", "mean_lines_of_the_clean_stack": [{"line": "Si 2p", "layer": "Si", "inner_atoms": 90, "of_which_a_hole_counts_in_the_mean": 1, "shift_eV": "the zero", "Si 2p binding energy from the valence edge of Si, eV": {"HSE06": 99.15, "r²SCAN": 99.29, "PBEsol": 99.62}, "standard_deviation_of_their_initial_state_shifts_in_PBEsol_eV": 0.07, "slope_of_the_layer's_initial_state_shifts_along_z_in_PBEsol_eV_per_nm": 0.03, "part of the line that is screening by the other layers, in the continuum model, eV": 0.02}, {"line": "Si 2p", "layer": "amorphous SiO₂", "inner_atoms": 23, "of_which_a_hole_counts_in_the_mean": 3, "shift_eV": {"HSE06": 4.09, "r²SCAN": 4.21, "PBEsol": 3.82}, "Si 2p binding energy from the valence edge of Si, eV": {"HSE06": 103.24, "r²SCAN": 103.5, "PBEsol": 103.43}, "standard_deviation_of_their_initial_state_shifts_in_PBEsol_eV": 0.13, "slope_of_the_layer's_initial_state_shifts_along_z_in_PBEsol_eV_per_nm": 0.11, "part of the line that is screening by the other layers, in the continuum model, eV": -0.22}, {"line": "O 1s", "layer": "amorphous SiO₂", "inner_atoms": 42, "of_which_a_hole_counts_in_the_mean": 3, "shift_eV": "the zero", "O 1s binding energy from the valence edge of Si, eV": {"HSE06": 532.3, "r²SCAN": 532.63, "PBEsol": 532.79}, "standard_deviation_of_their_initial_state_shifts_in_PBEsol_eV": 0.1, "slope_of_the_layer's_initial_state_shifts_along_z_in_PBEsol_eV_per_nm": 0.11, "part of the line that is screening by the other layers, in the continuum model, eV": -0.22}], "the_same_atoms_in_the_clean_stack": [{"atom": "Si3", "place": "0.6 Å into the Si from interface 2", "bonds_angstrom": {"O234": 1.63, "O257": 1.647, "Si13": 2.362, "Si12": 2.402}, "iao_charge": 1.07, "Si 2p shift, eV": {"HSE06": 1.86, "r²SCAN": 1.9, "PBEsol": 1.68}, "parts_of_PBEsol's_shift_eV": {"initial_state": 1.04, "final_state": 0.64}}, {"atom": "Si4", "place": "0.7 Å into the Si from interface 2", "bonds_angstrom": {"O257": 1.642, "O217": 1.65, "Si15": 2.323, "Si17": 2.359}, "iao_charge": 1.08, "Si 2p shift, eV": {"HSE06": 1.83, "r²SCAN": 1.87, "PBEsol": 1.65}, "parts_of_PBEsol's_shift_eV": {"initial_state": 0.97, "final_state": 0.68}}, {"atom": "O234", "place": "0.9 Å into the amorphous SiO₂ from interface 2", "bonds_angstrom": {"Si171": 1.62, "Si3": 1.63}, "bond_angles_degrees": [140], "iao_charge": -0.91, "O 1s shift, eV": {"HSE06": -0.85, "r²SCAN": -0.87, "PBEsol": -0.85}, "parts_of_PBEsol's_shift_eV": {"initial_state": -0.01, "final_state": -0.84}}], "with_the_defect": [{"charge": "0", "net_spin_moment_mu_B": 0, "Fermi levels at which our DFT code's HSE06 has it lowest of the charges that stayed at the defect, in eV over the valence edge of Si where that layer comes nearest, in a gap of 1.13 eV": [0.0, 1.13], "place": "0.3 Å into the Si from interface 2", "new_bonds_angstrom": {"Si3–Si4": 2.58}, "atoms_with_a_hole": [{"atom": "Si3", "which": "1.3 Å from the defect's centre", "place": "0.6 Å into the Si from interface 2", "bonds_angstrom": {"O234": 1.636, "Si13": 2.403, "Si12": 2.426, "Si4": 2.584}, "iao_charge": 0.57, "Si 2p shift, eV": {"HSE06": 1.18, "r²SCAN": 1.16, "PBEsol": 1.04}, "parts_of_PBEsol's_shift_eV": {"initial_state": 0.84, "final_state": 0.2}, "change_eV": {"HSE06": -0.69, "r²SCAN": -0.73, "PBEsol": -0.64}, "parts_of_PBEsol's_change_eV": {"initial_state": -0.2, "final_state": -0.44}, "size_check_eV": 0.0}, {"atom": "Si4", "which": "1.4 Å from the defect's centre", "place": "0.7 Å into the Si from interface 2", "bonds_angstrom": {"O217": 1.681, "Si15": 2.332, "Si17": 2.364, "Si3": 2.584}, "iao_charge": 0.55, "Si 2p shift, eV": {"HSE06": 1.16, "r²SCAN": 1.15, "PBEsol": 1.02}, "parts_of_PBEsol's_shift_eV": {"initial_state": 0.81, "final_state": 0.21}, "change_eV": {"HSE06": -0.67, "r²SCAN": -0.72, "PBEsol": -0.64}, "parts_of_PBEsol's_change_eV": {"initial_state": -0.17, "final_state": -0.47}, "size_check_eV": 0.0}, {"atom": "O234", "which": "2.1 Å from the defect's centre", "place": "0.9 Å into the amorphous SiO₂ from interface 2", "bonds_angstrom": {"Si171": 1.607, "Si3": 1.636}, "bond_angles_degrees": [152], "iao_charge": -0.91, "O 1s shift, eV": {"HSE06": -0.98, "r²SCAN": -1.0, "PBEsol": -0.97}, "parts_of_PBEsol's_shift_eV": {"initial_state": 0.04, "final_state": -1.01}, "change_eV": {"HSE06": -0.13, "r²SCAN": -0.13, "PBEsol": -0.12}, "parts_of_PBEsol's_change_eV": {"initial_state": 0.05, "final_state": -0.17}, "size_check_eV": 0.0}], "near_atoms_angstrom": {"Si3": [-1.22, -0.37, 0.38], "Si4": [1.23, 0.45, 0.46], "O234": [-1.78, -0.25, -1.15], "O217": [2.12, 0.98, -0.86], "Si17": [2.23, -1.3, 1.7], "Si15": [0.96, 2.33, 1.82], "Si171": [-1.8, 0.43, -2.61], "Si12": [-1.44, -2.54, 1.46], "Si13": [-2.67, 1.04, 1.69], "O242": [-0.51, -0.05, -3.46], "Si23": [0.35, -2.01, 2.96], "O227": [-1.71, 2.06, -2.48], "Si24": [-0.93, 1.78, 3.1], "O178": [-0.33, 3.67, -0.8], "Si174": [3.58, 0.98, -1.6], "H136": [2.5, -3.2, -0.83], "Si5": [0.67, 4.17, 0.4]}, "PBEsol's initial-state changes of the near atoms' lines, with no hole, eV": {"Si3 2p": -0.2, "Si4 2p": -0.17, "O234 1s": 0.05, "O217 1s": 0.0, "Si17 2p": 0.1, "Si15 2p": 0.1, "Si171 2p": -0.01, "Si12 2p": 0.04, "Si13 2p": 0.13, "O242 1s": 0.02, "Si23 2p": -0.09, "O227 1s": 0.01, "Si24 2p": -0.06, "O178 1s": 0.01, "Si174 2p": 0.08, "Si5 2p": 0.01}}], "agreement_of_the_functionals_on_the_changes": {"margin": 0.1, "all methods": {"on_each_atom's_sign": {"agree": 3, "disagree": 0}, "on_each_pair's_order": {"agree": 2, "disagree": 0, "too_close_to_tell": 1}}, "r²SCAN against HSE06": {"on_each_atom's_sign": {"agree": 3, "disagree": 0}, "on_each_pair's_order": {"agree": 2, "disagree": 0, "too_close_to_tell": 1}, "mean_difference": -0.03, "mean_absolute_difference_as_percent_of_the_mean_size": 6.0, "mean_absolute_difference_in_changes_between_atoms_as_percent_of_their_mean_size": 8.9}, "PBEsol against HSE06": {"on_each_atom's_sign": {"agree": 3, "disagree": 0}, "on_each_pair's_order": {"agree": 2, "disagree": 0, "too_close_to_tell": 1}, "mean_difference": 0.03, "mean_absolute_difference_as_percent_of_the_mean_size": 6.0, "mean_absolute_difference_in_changes_between_atoms_as_percent_of_their_mean_size": 7.1}}, "median minutes for one hole on 32 CPUs, with each functional starting from the last one's orbitals": {"PBEsol": 4.0, "r²SCAN": 5.0, "HSE06": 20.4}, "run_times": ["single points of the ground state in VASP, in PBEsol, then r²SCAN, then HSE06, 2 runs (257 to 258 atoms): 2,103 to 2,171 s each on 32 vCPUs (AMD EPYC, Intel Xeon).", "single points with a core hole in VASP, in PBEsol, then r²SCAN, then HSE06, 13 runs (257 to 258 atoms): 1,033 to 2,900 s each on 32 vCPUs (AMD EPYC, Intel Xeon)."]}